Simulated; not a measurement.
{"step": "CH3CH2O* → CH3CHO* + H*", "face": "Ru(0001)", "about": "Part of a network of reactions for the thermal atomic layer deposition of Ru on itself. The slab was cut from the crystal at rev-vdW-DF2's lattice (a = 2.711, c = 4.276 Å), and is 6.4 Å thick, with its lowest 50% of atoms held. In rev-vdW-DF2's tests of this slab with Cl, CO and an adatom, a finer k-mesh than the energies' moved an energy of adsorption by up to 0.01 eV (0.5%), a wider cell (where the site was the same) by 0.01 eV (0.6%), and more held layers by 0.07 eV (3.3%), where the percentages are of those energies' mean size.", "method": "Plane-wave PAW DFT in our DFT code. rev-vdW-DF2 made the structures and vibrations, from starts that learned potentials proposed, and r²SCAN+rVV10, optB88-vdW and RPBE are single points on those structures. optB88-vdW is close kin to rev-vdW-DF2, so their agreement shows little, and RPBE has no dispersion, so it binds large fragments too weakly. A star marks what is adsorbed. Each fragment is alone in its cell on a clean face, where a film that grows is crowded and rough. Energies are electronic, with no zero-point energy unless they say so. The slab is Ru64, with its lowest 32 atoms held, in a cell of 1.02 nm² by 25 Å, with a dipole correction. Its k-mesh is 2×2 shifted for structures and 3×3 shifted for energies, which are extrapolated from a Gaussian smearing of 0.2 eV. Each energy had a search for lower electronic states. rev-vdW-DF2's also tested for a magnet, and the other methods have spin only where it found one. Wavenumbers are with the slab held still, so by the reduced mass the stretch of a bond to one of its atoms is too low, by up to about half where that atom is much the lighter. Reactants and products are each at their lowest found, and apart, from runs that aren't among those timed here. Atoms count as bonded within 1.22 times the sum of their covalent radii plus 0.1 Å, and hollows of different stacking aren't told apart.", "search": "The learned potential PET-MAD began 18 scans and 40 guesses with the bonds half made, and refined the lowest, which it also tried at 24 other places. Another learned potential climbed from 32 copies of the lowest tops. DFT tried 3 of the lowest paths, and a lower one may exist. Moves between sites and conformers are taken to be faster than the step. One calculator jumped between all these structures, which is the likely cause of any warning on its trajectory's energy.", "known_errors": ["Against 15 barriers of small molecules on Ru, Rh, Ir and NiAl, derived from measurements (three are those of functionals that match molecular beams, one of them RPBE), the mean absolute error was 0.41 eV (46% of the mean size) in rev-vdW-DF2, 0.50 (55%) in r²SCAN+rVV10, 0.35 (39%) in optB88-vdW and 0.16 (18%) in RPBE. On average rev-vdW-DF2 put the 7 from the gas 0.56 eV (77%) too low, the 5 splittings on the surface 0.29 eV (31%) too low and the 3 recombinations 0.28 eV (22%) too high. In rev-vdW-DF2, 29 differences between them of over 0.2 eV (0.87 on average) were 58% off, and 86% had the right sign. So rev-vdW-DF2 missed our pass mark (0.2 eV and 25%, with differences under 50% off and 85% right in sign). RPBE met it. Trends between faces are barely tested. No measured case had a halogen, a precursor or a large ligand, or was on Mo or a silicide.", "A random 162 steps were searched again on PET-MAD alone, about three times as hard and from another seed. In rev-vdW-DF2 its top was over 0.1 eV lower (about 14% of a typical barrier) in 24, and that much higher in 11. Only 10 of the lower ones were converged saddles that lead to the products, and those were at most 0.5 eV lower.", "As a test of the program alone, VASP made r²SCAN+rVV10 single points on the same structures for 1099 steps of smaller fragments without spin. Its barriers differed from our DFT code's by a mean 0.004 eV (0.6% of their mean size), and by at most 0.03."], "outcome": "The top is a saddle that was converged on DFT's forces, with a negative curvature along its mode. DFT relaxations from its two sides gave the structures before and after it. Those could stop at 0.05 eV/Å, so either may be a shelf and no true minimum.", "top_above_the_reactants_eV": {"rev-vdW-DF2": 0.74, "r²SCAN+rVV10": 0.75, "optB88-vdW": 0.82, "RPBE": 0.87, "range": "0.13 eV, 16% of their mean size (0.08 eV without RPBE)"}, "reaction_energy_eV": {"rev-vdW-DF2": 0.01, "r²SCAN+rVV10": -0.02, "optB88-vdW": 0.1, "RPBE": 0.2, "range": "0.22 eV, of values near zero (0.12 eV without RPBE)", "signs": "too near zero to tell"}, "rates": {"about": "By transition-state theory, at kT/h over the highest in free energy of the top and the two sides, with no tunnelling, diffusion or count of equivalent paths. Where two fragments meet, a constant is per site, and is to be multiplied by both coverages. The adsorbate's atoms vibrate harmonically on a rigid slab, with imaginary modes and those under 50 cm⁻¹ raised to that, which understates the entropy of what is loosely bound.", "°C": [200, 300, 400], "forward": {"rev-vdW-DF2_zero_point_change_to_the_top_eV": -0.18, "rev-vdW-DF2_prefactor_over_the_top_at_300_°C_per_s": "2.8e+12", "log10_rate_constant_per_s": {"rev-vdW-DF2": [6.4, 7.6, 8.3], "r²SCAN+rVV10": [6.2, 7.4, 8.2], "optB88-vdW": [5.5, 6.8, 7.7], "RPBE": [5.0, 6.4, 7.3], "range": [1.4, 1.2, 1.0], "range_without_RPBE": [0.9, 0.8, 0.6]}}, "backward": {"rev-vdW-DF2_zero_point_change_to_the_top_eV": 0.01, "rev-vdW-DF2_prefactor_over_the_top_at_300_°C_per_s": "1.9e+13", "log10_rate_constant_per_s": {"rev-vdW-DF2": [5.4, 6.8, 7.8], "r²SCAN+rVV10": [4.9, 6.4, 7.5], "optB88-vdW": [5.4, 6.8, 7.8], "RPBE": [6.0, 7.4, 8.3], "range": [1.1, 1.0, 0.8], "range_without_RPBE": [0.5, 0.4, 0.3]}}}, "in_rev-vdW-DF2": {"apart": {"CH3CH2O*": "O to 3 Ru", "CH3CHO*": "C to 1 Ru; O to 2 Ru", "H*": "H to 3 Ru"}, "along_the_path": {"before": {"eV_against_the_top_on_the_structures_mesh": -0.48, "parting_C5–H7_Å": 1.13, "bonded": "O to 2 Ru"}, "top": {"eV_against_the_top_on_the_structures_mesh": 0.0, "parting_C5–H7_Å": 1.56, "bonded": "C to 1 Ru; H to 1 Ru; O to 2 Ru"}, "after": {"eV_against_the_top_on_the_structures_mesh": -0.61, "parting_C5–H7_Å": 2.6, "bonded": "C to 1 Ru; H to 3 Ru; O to 2 Ru"}}, "at_the_top": {"bonds_to_the_slab_Å": {"C5–Ru(s)": [2.33], "H7–Ru(s)": [1.66], "O8–Ru(s)": [2.15, 2.18]}, "own_bonds_Å": {"C1–H2": 1.1, "C1–H3": 1.1, "C1–H4": 1.1, "C1–C5": 1.51, "C5–H6": 1.1, "C5–O8": 1.4}, "bader_charge_e": -0.49, "bader_charges_e": {"C1": 0.03, "H2": 0.02, "H3": 0.01, "H4": 0.03, "C5": 0.42, "H6": 0.04, "H7": -0.06, "O8": -0.97}, "work_function_eV": {"clean": 5.3, "with_it": 4.75}, "d_band_centre_of_the_bonded_atoms_when_clean_eV": -1.46, "largest_move_of_a_slab_atom_Å": 0.06, "wavenumbers_cm-1": "796i 83 109 156 200 238 315 375 511 524 834 952 1027 1055 1150 1302 1346 1406 1419 1912 2900 2944 2976 3018", "structure_Å": "C1 0.00 0.00 3.17; H2 -0.03 -1.01 3.60; H3 0.96 0.12 2.64; H4 -0.04 0.75 3.98; C5 -1.17 0.22 2.23; H6 -2.14 -0.01 2.69; H7 -1.02 -1.19 1.58; O8 -1.18 1.53 1.74; Ru(s) -1.16 -0.58 0.04; Ru(s) -2.48 1.78 0.03; Ru(s) 0.15 1.80 0.03"}}, "run_times": ["a search for a fragment's poses with the learned potential PET-MAD (72 atoms): 322 s on 16 vCPUs (AMD EPYC).", "a search for a step's saddles with the learned potential PET-MAD (72 atoms): 627 s on 16 vCPUs (AMD EPYC).", "rev-vdW-DF2 search for a saddle and its ends in our DFT code, with the learned potential PET-MAD choosing the steps (72 atoms): 811 s on 16 vCPUs (AMD EPYC).", "rev-vdW-DF2 relaxation of a slab in our DFT code (64 atoms): 29 s on 16 vCPUs (AMD EPYC).", "rev-vdW-DF2 single point on a slab in our DFT code, with a search for lower electronic states, 3 runs (64 to 72 atoms): 18 to 394 s each on 16 vCPUs (AMD EPYC).", "r²SCAN+rVV10 single point on a slab in our DFT code, with a search for lower electronic states, 2 runs (64 to 72 atoms): 115 to 205 s each on 16 vCPUs (AMD EPYC).", "optB88-vdW single point on a slab in our DFT code, with a search for lower electronic states, 2 runs (64 to 72 atoms): 35 to 70 s each on 16 vCPUs (AMD EPYC).", "RPBE single point on a slab in our DFT code, with a search for lower electronic states, 2 runs (64 to 72 atoms): 31 to 56 s each on 16 vCPUs (AMD EPYC).", "searches for saddles and their ends with a learned potential, and not DFT (72 atoms): 18 s on one shared H100.", "rev-vdW-DF2 force constants of an adsorbate by finite differences in our DFT code, 2 runs (72 atoms): 406 to 500 s each on 16 vCPUs (AMD EPYC)."]}